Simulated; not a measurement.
{"formula": "Rh5Al", "space_group": "Cmmm", "property": "optical response and colour of a metal", "method": {"name": "r²SCAN", "program": "dft", "known_error": "In our tests on 21 metals, its reflectance near 633 nm missed the measured one by 4 percentage points in the median, but by 19 to 28 in copper, TiN and AuAl₂, and in an earlier test by 38 in VN."}, "notes": ["The spectrum is that of independent particles, without local fields or spin–orbit coupling. The free electrons' damping isn't calculated, but taken as 0.1 eV. The transitions between bands are smeared by 0.1 eV, and their lifetimes, which would smooth peaks and dips, are left out.", "A reflectance is a flat surface's at normal incidence, and the colour is that of its mirror reflection in daylight. They and ε are means over polarisations. The film is free-standing and has that mean ε, and the sunlight is AM1.5G. The sphere is far smaller than the wavelength, and a value for a range is a mean over photon energy.", "The lowest plasmon is taken as the first energy at which ε₁ rises through zero with an ε₂ under 2, or under 5 if that zero is sharp. The strongest peak of energy loss can lie far higher. Over 8 eV ε₁ often grazes zero, so the plasmon can be many eV wide, and another zero could have counted. Its energy hasn't been tested against measurement."], "structure": {"cell": {"a": 3.789, "b": 11.438, "c": 3.792}, "sites": [["Rh", "2a", 0, 0, 0], ["Rh", "4i", 0, 0.3341, 0], ["Rh", "4j", 0, 0.167, 0.5], ["Al", "2c", 0.5, 0, 0.5]], "relaxed_in": "r²SCAN", "starting_structure": "a calculated one from the Alexandria database"}, "values": {"unscreened_plasma_energy_of_free_electrons_eV": 4.81, "least_unscreened_plasma_energy_over_polarisations_eV": 3.41, "polarisation_of_plasmon_and_onset": "along a", "lowest_plasmon_eV": 22.48, "interband_onset_eV": null, "reflectance_percent": {"450 nm": 70, "550 nm": 74, "633 nm": 74, "650 nm": 74}, "permittivity_at_633_nm": {"ε1": -20, "ε2": 33}, "interband_ε2": {"0.5 eV": 171, "0.75 eV": 101, "1 eV": 84, "1.25 eV": 64, "1.5 eV": 48, "2 eV": 32, "3 eV": 15, "5 eV": 5.5}, "plasmonic_quality_−ε1/ε2_at_633_nm": 0.61, "colour_CIELAB": {"L*": 89, "a*": -1, "b*": 3, "C*": 3}, "sunlight_absorbed_by_an_opaque_piece_percent": 25, "daylight_through_a_10_nm_film_percent": 13, "width_of_hyperbolic_range_eV": 0.0, "absorption_of_a_small_sphere_in_water_um2_per_um3": {"400 to 700 nm": 9.5, "700 to 1350 nm": 2.1}, "mean_interband_ε2_from_800_to_2500_nm": 87}, "ground_state": {"method": "r²SCAN", "program": "dft", "energy_above_hull_meV_per_atom": 67, "magnetic_order": "none"}, "notes_on_the_results": {"notes": ["The free electrons' plasma energy is 4.81 eV (5.4 along a, 3.4 along b and 5.4 along c). The plasmon is given for light polarised along a, where the crystal conducts best. That polarisation's ε₁ first rises through zero at 8.09 eV, but with an ε₂ of 2.8 that is too damped to count as a plasmon. With such a loss a zero counts only if its width is under a fifth of its energy, and this one's width is 5.65 eV. The lowest zero that is sharp, or has little loss, is the plasmon at 22.48 eV.", "For light polarised along a, the ε₂ of the transitions between bands is already over 1 at 0.3 eV, the lowest energy that is looked at, so no onset is given. A clear window, in which it stays under 1 just above the plasmon, is looked for only where the plasmon lies under 5 eV.", "At 633 nm, depending on the polarisation, it reflects 77% along a, 70% along b and 74% along c, a contrast of 6 points by the unrounded values.", "The absorption of a small sphere of it in water has no strong, clear peak between 0.5 and 5 eV, but rises to 92 μm² per μm³ by 5 eV. The sphere's plasmon needs ε₁ near −3.5 and a small ε₂.", "From 0.86 eV to 1.01 eV, ε₁ is negative for one polarisation and positive for another, and that is the widest of several such stretches. But to count as hyperbolic it has to be larger in size than ε₂ in both, and no such range is 0.05 eV wide. Within that stretch it comes nearest at 0.96 eV, where ε is −46 + 91i along a, 5.6 + 91i along b and −42 + 80i along c."]}, "run_times": {"this_property": ["r²SCAN single point with independent-particle optics (6 atoms, 756 k-points, 378-point k-mesh for the optics, 98 bands, k·p interpolation between the k-points): 2.1 min on 4 vCPUs (Intel Xeon)."]}}